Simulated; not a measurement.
{"molecule": "phenol", "what": "How phenol ionises, takes up an electron and breaks into ions, in the gas", "formula": "C6H6O", "smiles": "Oc1ccccc1", "about": "Each species is calculated as one molecule in vacuum, in its lowest form found. Molecules are chosen to fill series, and some have never been made.", "series": ["The ions of the benzenes PhX, in the gas", "The ions of the hydroxyl compounds ROH, in the gas", "Ions by the loss of H from the benzenes PhX, in the gas", "Ions by the loss of H from the hydroxyl compounds ROH, in the gas", "Ions by the loss of all but Ph from the benzenes PhX, in the gas", "Ions by the loss of OH from the hydroxyl compounds ROH, in the gas"], "method": {"program": "PySCF 2.15.1, with density fitting. Our own code converges most of its orbitals, by direct minimisation, moves the atoms, and does some of its sums in a faster order.", "structures": "Relaxed in ωB97X-D3(BJ) and def2-TZVP (def2-SVP on C and H past 12 atoms), with core potentials beyond Kr, and with diffuse s and p functions for an anion. Differences of its forces gave the harmonic vibrations. Hirshfeld's charges and spins rest on spherical, spin-restricted Hartree–Fock atoms in their ground configurations, with fractional fillings.", "search": "A neutral's shapes, conformers and spins were searched with the learned potential OrbMol-v2, and then with DFT. Each ion was relaxed in its likely spins, first in def2-SVP, from the neutral's structure, from forms that the potential proposed and, with up to 8 atoms, from stretched and bent ones. It's the lowest form that any start reached, even if its bonds changed. Other isomers weren't searched for, and may lie lower.", "energies": "Differences of single points on those structures, with all electrons and scalar relativity (X2C), in x2c-TZVPPall with diffuse s, p and d functions (on H, x2c-TZVPall with a diffuse s). Each electronic state is the lowest found in ωB97X-D3(BJ), and the other methods start from it. Open shells are unrestricted, and so is a singlet where that was found to lower it. The main method is ωB97M-V, whose VV10 term is added after convergence, and B2GP-PLYP is a double hybrid. Each species has the spin that is lowest in ωB97M-V, unless all three other functionals put another lower. PBE0, and r²SCAN more so, tend to spread a hole or an extra electron too widely, which makes such ions too stable. An anion counts only if it holds its electron, in ωB97M-V and at its own structure, since the energy of one that doesn't depends on the basis.", "CCSD(T)": "On BHandHLYP's determinant of the same state, in x2c-QZVPPall with diffuse s to f functions (on H, x2c-TZVPPall with diffuse s and p). The empty orbitals are cut to the natural ones with fillings over about 10⁻⁴, and MP2 adds the rest. The valence is correlated, with the outer core of groups 1 to 12 and the filled d shell of groups 13 and 14. It isn't extrapolated to a complete basis.", "shared_terms": "Every method's value includes the same spin–orbit shift, from two-component X2C with Boettger's screening, in a split-valence basis, with 30% exact and 70% non-collinear Slater exchange, whose spin part is scaled where a transition metal's spin would otherwise change. In tests that scaling itself lowered a state by up to 0.14 eV (2% of an ionisation energy), and which states had it isn't recorded. The shift can also miss much of a degenerate level's lowering, which matters most in small radicals of heavy metals. Adiabatic values and thresholds are for 0 K, with the same unscaled zero-point energies. Vertical ones have none. An affinity is positive where the anion lies below the neutral.", "neutrals_whose_search_was_refined_in_PBE0-D3(BJ)_in_dft": ["phenol", "OPh", "Ph", "OH"]}, "checks_against_measurements": ["On 58 measured vertical ionisation energies of main-group molecules (all closed-shell, and mostly halides, hydrides and organics), ωB97M-V is off by a mean of 0.14 eV (1.3%), which passes the limit of 3% that was set beforehand, as do its trends. Its mean signed error is -0.7%, and its largest is 0.64 eV. Its differences between related molecules are 8% off, and 123 of the 123 that are clearly not zero have the right sign. The other methods' mean errors are PBE0-D3(BJ) 2.6% on 58, r²SCAN-D4 3.9% on 58, B2GP-PLYP-D3(BJ) 1.5% on 58, CCSD(T) 0.8% on 57.", "On 34 measured adiabatic ionisation energies of main-group molecules (mostly small hydrides, halides and alkyls, and none of Ga, In, Sn or Zn), ωB97M-V is off by a mean of 0.16 eV (1.6%), which passes the limit of 3% that was set beforehand, as do its trends. Its mean signed error is -1.5%, and its largest is 0.49 eV. Its differences between related molecules are 6% off, and 62 of the 63 that are clearly not zero have the right sign. The other methods' mean errors are PBE0-D3(BJ) 2.0% on 52, r²SCAN-D4 2.6% on 52, B2GP-PLYP-D3(BJ) 1.4% on 52, CCSD(T) 0.7% on 52. Cases that ωB97M-V was probably fitted to don't count for it.", "On 16 measured thresholds of dissociative ionisation (of halomethanes, three hydrides and three carbonyls), ωB97M-V is off by a mean of 0.25 eV (2.1%), which passes the limit of 3% that was set beforehand, as do its trends. Its mean signed error is -2.1%, and its largest is 0.86 eV. Its differences between related molecules are 8% off, and 20 of the 21 that are clearly not zero have the right sign. The other methods' mean errors are PBE0-D3(BJ) 0.8% on 16, r²SCAN-D4 2.1% on 16, B2GP-PLYP-D3(BJ) 4.0% on 16, CCSD(T) 1.0% on 14.", "Vertical affinities and the other thresholds have no check of their own."], "check_of_the_search": "120 of these molecules, of up to 25 atoms, were drawn at random and calculated again from other starts, with twice the search. Of 63 main-group ones, 59 kept their ionisation energies and adiabatic affinity within 0.05 eV (about 0.5% of an ionisation energy), and in 1 a value changed by over 0.2 eV or only one search found the ion. Of 57 with a transition metal, 54 kept their ionisation energies and adiabatic affinity within 0.05 eV (about 0.5% of an ionisation energy), and in none a value changed by over 0.2 eV or only one search found the ion.", "check_in_a_second_code": "Psi4 1.11 repeated ωB97M-V's single points for 56 small molecules drawn at random, from its own first guess and with no search for the electronic state. Of 99 adiabatic ionisation energies and affinities, 88 agree within 0.02 eV (about 0.2% of an ionisation energy, or 1% of an affinity), and 9 differ by over 0.1 eV. In 8 of those Psi4's total energies are the higher, as they would be if it stopped in a higher state. The median difference is 0.3 meV. ", "doubts": ["Some of these results are doubtful; see the notes after them."], "ionisation": {"vertical_ionisation_energy": {"eV": {"ωB97M-V": 8.54, "PBE0-D3(BJ)": 8.49, "r²SCAN-D4": 8.41, "B2GP-PLYP-D3(BJ)": 8.62, "CCSD(T)": 8.7}, "agreement": "They agree on its sign, and span 0.29 eV (3% of ωB97M-V's).", "of_which_eV": {"spin–orbit": 0.0}}, "adiabatic_ionisation_energy": {"eV": {"ωB97M-V": 8.32, "PBE0-D3(BJ)": 8.28, "r²SCAN-D4": 8.22, "B2GP-PLYP-D3(BJ)": 8.42, "CCSD(T)": 8.48}, "agreement": "They agree on its sign, and span 0.26 eV (3% of ωB97M-V's).", "of_which_eV": {"zero-point": -0.01, "spin–orbit": 0.0}}, "the_ion's_relaxation_from_the_neutral's_structure_in_ωB97M-V_eV": -0.22, "the_orbital_that_is_emptied_in_ωB97M-V": {"percent_on": {"C 2p": 80, "O 2p": 18}, "rms_radius_Å": 1.9, "without_that_electron_it_is_a": "doublet"}}, "attachment": {"notes": ["At the neutral's structure, phenol⁻ isn't bound in these calculations, so no vertical affinity is given.", "No form of phenol⁻ was found that holds its electron and lies less than 1 eV above phenol, in ωB97X-D3(BJ) and without zero-point energy."]}, "breaking": {"a_threshold_is": "The least energy that an electron has to bring, for two parts at rest in their lowest forms. An ion can appear later than that, since no barrier or rate of breaking is calculated, and attachment happens only at the molecule's resonances, which aren't calculated either. A negative threshold means that the step gives out energy. To break a bond into neutrals or an ion pair, an electron usually has to excite the molecule first, which can take several eV more than the energy given. Only the breaks that are listed were calculated, and another, such as one within a ligand or the loss of H2 or HX, may need less.", "breaks": [{"parts": [{"species": "OPh", "name": "phenoxyl radical", "spins": {"OPh": "doublet", "OPh⁺": "singlet", "OPh⁻": "singlet"}, "in_ωB97M-V_eV": {"adiabatic ionisation energy": 8.56, "adiabatic electron affinity": 2.2}}, {"species": "H", "name": "hydrogen atom", "spins": {"H": "doublet", "H⁺": "singlet", "H⁻": "singlet"}, "in_ωB97M-V_eV": {"adiabatic ionisation energy": 13.45, "adiabatic electron affinity": 0.76}}], "thresholds": [{"bond dissociation energy at 0 K": "phenol → OPh + H", "eV": {"ωB97M-V": 3.67, "PBE0-D3(BJ)": 3.55, "r²SCAN-D4": 3.5, "B2GP-PLYP-D3(BJ)": 3.77, "CCSD(T)": 3.73}, "agreement": "They agree on its sign, and span 0.27 eV (7% of ωB97M-V's).", "of_which_eV": {"zero-point": -0.37, "spin–orbit": 0.0}}, {"dissociative ionisation": "e⁻ + phenol → OPh⁺ + H + 2 e⁻", "eV": {"ωB97M-V": 12.23, "PBE0-D3(BJ)": 12.26, "r²SCAN-D4": 12.26, "B2GP-PLYP-D3(BJ)": 12.16, "CCSD(T)": 12.26}, "agreement": "They agree on its sign, and span 0.10 eV (1% of ωB97M-V's).", "of_which_eV": {"zero-point": -0.35, "spin–orbit": 0.0}, "dissociation_energy_of_phenol⁺_into_these_in_ωB97M-V_eV": 3.91}, {"dissociative ionisation": "e⁻ + phenol → OPh + H⁺ + 2 e⁻", "eV": {"ωB97M-V": 17.12, "PBE0-D3(BJ)": 17.19, "r²SCAN-D4": 17.1, "B2GP-PLYP-D3(BJ)": 17.35, "CCSD(T)": 17.33}, "agreement": "They agree on its sign, and span 0.25 eV (1% of ωB97M-V's).", "of_which_eV": {"zero-point": -0.37, "spin–orbit": 0.0}, "dissociation_energy_of_phenol⁺_into_these_in_ωB97M-V_eV": 8.8}, {"dissociative attachment": "e⁻ + phenol → OPh⁻ + H", "eV": {"ωB97M-V": 1.47, "PBE0-D3(BJ)": 1.39, "r²SCAN-D4": 1.34, "B2GP-PLYP-D3(BJ)": 1.37, "CCSD(T)": 1.45}, "agreement": "They agree on its sign, and span 0.13 eV (9% of ωB97M-V's).", "of_which_eV": {"zero-point": -0.41, "spin–orbit": 0.0}}, {"dissociative attachment": "e⁻ + phenol → OPh + H⁻", "eV": {"ωB97M-V": 2.9, "PBE0-D3(BJ)": 2.97, "r²SCAN-D4": 2.82, "B2GP-PLYP-D3(BJ)": 3.26, "CCSD(T)": 3.01}, "agreement": "They agree on its sign, and span 0.44 eV (15% of ωB97M-V's).", "of_which_eV": {"zero-point": -0.37, "spin–orbit": 0.0}}, {"ion pair": "e⁻ + phenol → OPh⁺ + H⁻ + e⁻", "eV": {"ωB97M-V": 11.47, "PBE0-D3(BJ)": 11.68, "r²SCAN-D4": 11.58, "B2GP-PLYP-D3(BJ)": 11.65, "CCSD(T)": 11.54}, "agreement": "They agree on its sign, and span 0.21 eV (2% of ωB97M-V's).", "of_which_eV": {"zero-point": -0.35, "spin–orbit": 0.0}}]}, {"parts": [{"species": "Ph", "name": "phenyl radical", "spins": {"Ph": "doublet", "Ph⁺": "singlet", "Ph⁻": "singlet"}, "in_ωB97M-V_eV": {"adiabatic ionisation energy": 8.08, "adiabatic electron affinity": 1.12}}, {"species": "OH", "name": "hydroxyl radical", "spins": {"OH": "doublet", "OH⁺": "triplet", "OH⁻": "singlet"}, "in_ωB97M-V_eV": {"adiabatic ionisation energy": 12.98, "adiabatic electron affinity": 1.7}}], "thresholds": [{"bond dissociation energy at 0 K": "phenol → Ph + OH", "eV": {"ωB97M-V": 4.78, "PBE0-D3(BJ)": 4.68, "r²SCAN-D4": 4.53, "B2GP-PLYP-D3(BJ)": 4.71, "CCSD(T)": 4.73}, "agreement": "They agree on its sign, and span 0.25 eV (5% of ωB97M-V's).", "of_which_eV": {"zero-point": -0.25, "spin–orbit": 0.0}}, {"dissociative ionisation": "e⁻ + phenol → Ph⁺ + OH + 2 e⁻", "eV": {"ωB97M-V": 12.86, "PBE0-D3(BJ)": 12.93, "r²SCAN-D4": 12.77, "B2GP-PLYP-D3(BJ)": 12.87, "CCSD(T)": 12.96}, "agreement": "They agree on its sign, and span 0.19 eV (1% of ωB97M-V's).", "of_which_eV": {"zero-point": -0.31, "spin–orbit": 0.0}, "dissociation_energy_of_phenol⁺_into_these_in_ωB97M-V_eV": 4.55}, {"dissociative ionisation": "e⁻ + phenol → Ph + OH⁺ + 2 e⁻", "eV": {"ωB97M-V": 17.76, "PBE0-D3(BJ)": 17.63, "r²SCAN-D4": 17.53, "B2GP-PLYP-D3(BJ)": 17.64, "CCSD(T)": 17.65}, "agreement": "They agree on its sign, and span 0.23 eV (1% of ωB97M-V's).", "of_which_eV": {"zero-point": -0.29, "spin–orbit": 0.0}, "dissociation_energy_of_phenol⁺_into_these_in_ωB97M-V_eV": 9.44}, {"dissociative attachment": "e⁻ + phenol → Ph⁻ + OH", "eV": {"ωB97M-V": 3.66, "PBE0-D3(BJ)": 3.76, "r²SCAN-D4": 3.68, "B2GP-PLYP-D3(BJ)": 3.65, "CCSD(T)": 3.61}, "agreement": "They agree on its sign, and span 0.15 eV (4% of ωB97M-V's).", "of_which_eV": {"zero-point": -0.32, "spin–orbit": 0.0}}, {"dissociative attachment": "e⁻ + phenol → Ph + OH⁻", "eV": {"ωB97M-V": 3.08, "PBE0-D3(BJ)": 3.1, "r²SCAN-D4": 2.92, "B2GP-PLYP-D3(BJ)": 2.97, "CCSD(T)": 2.95}, "agreement": "They agree on its sign, and span 0.18 eV (6% of ωB97M-V's).", "of_which_eV": {"zero-point": -0.25, "spin–orbit": 0.0}}, {"ion pair": "e⁻ + phenol → Ph⁺ + OH⁻ + e⁻", "eV": {"ωB97M-V": 11.16, "PBE0-D3(BJ)": 11.35, "r²SCAN-D4": 11.16, "B2GP-PLYP-D3(BJ)": 11.13, "CCSD(T)": 11.18}, "agreement": "They agree on its sign, and span 0.22 eV (2% of ωB97M-V's).", "of_which_eV": {"zero-point": -0.3, "spin–orbit": 0.0}}]}, {"parts": [{"species": "C6H5O (SMILES Oc1[c]cccc1)", "spins": {"C6H5O (SMILES Oc1[c]cccc1)": "doublet", "C6H5O⁺ (from the SMILES Oc1[c]cccc1)": "triplet", "C6H5O⁻ (from the SMILES Oc1[c]cccc1)": "singlet"}, "in_ωB97M-V_eV": {"adiabatic ionisation energy": 8.42, "adiabatic electron affinity": 1.72}}, {"species": "H", "name": "hydrogen atom", "spins": {"H": "doublet", "H⁺": "singlet", "H⁻": "singlet"}, "in_ωB97M-V_eV": {"adiabatic ionisation energy": 13.45, "adiabatic electron affinity": 0.76}}], "thresholds": [{"bond dissociation energy at 0 K": "phenol → C6H5O (SMILES Oc1[c]cccc1) + H", "eV": {"ωB97M-V": 4.83, "PBE0-D3(BJ)": 4.65, "r²SCAN-D4": 4.57, "B2GP-PLYP-D3(BJ)": 4.77, "CCSD(T)": 4.82}, "agreement": "They agree on its sign, and span 0.26 eV (5% of ωB97M-V's).", "of_which_eV": {"zero-point": -0.36, "spin–orbit": 0.0}}, {"dissociative ionisation": "e⁻ + phenol → C6H5O⁺ (from the SMILES Oc1[c]cccc1) + H + 2 e⁻", "eV": {"ωB97M-V": 13.24, "PBE0-D3(BJ)": 13.04, "r²SCAN-D4": 12.92, "B2GP-PLYP-D3(BJ)": 13.29, "CCSD(T)": 13.41}, "agreement": "They agree on its sign, and span 0.49 eV (4% of ωB97M-V's).", "of_which_eV": {"zero-point": -0.36, "spin–orbit": 0.0}, "dissociation_energy_of_phenol⁺_into_these_in_ωB97M-V_eV": 4.93}, {"dissociative ionisation": "e⁻ + phenol → C6H5O (SMILES Oc1[c]cccc1) + H⁺ + 2 e⁻", "eV": {"ωB97M-V": 18.28, "PBE0-D3(BJ)": 18.29, "r²SCAN-D4": 18.18, "B2GP-PLYP-D3(BJ)": 18.35, "CCSD(T)": 18.42}, "agreement": "They agree on its sign, and span 0.24 eV (1% of ωB97M-V's).", "of_which_eV": {"zero-point": -0.36, "spin–orbit": 0.0}, "dissociation_energy_of_phenol⁺_into_these_in_ωB97M-V_eV": 9.96}, {"dissociative attachment": "e⁻ + phenol → C6H5O⁻ (from the SMILES Oc1[c]cccc1) + H", "eV": {"ωB97M-V": 3.11, "PBE0-D3(BJ)": 3.14, "r²SCAN-D4": 3.11, "B2GP-PLYP-D3(BJ)": 3.1, "CCSD(T)": 3.1}, "agreement": "They agree on its sign, and span 0.04 eV (1% of ωB97M-V's).", "of_which_eV": {"zero-point": -0.4, "spin–orbit": 0.0}}, {"dissociative attachment": "e⁻ + phenol → C6H5O (SMILES Oc1[c]cccc1) + H⁻", "eV": {"ωB97M-V": 4.07, "PBE0-D3(BJ)": 4.07, "r²SCAN-D4": 3.89, "B2GP-PLYP-D3(BJ)": 4.26, "CCSD(T)": 4.1}, "agreement": "They agree on its sign, and span 0.37 eV (9% of ωB97M-V's).", "of_which_eV": {"zero-point": -0.36, "spin–orbit": 0.0}}, {"ion pair": "e⁻ + phenol → C6H5O⁺ (from the SMILES Oc1[c]cccc1) + H⁻ + e⁻", "eV": {"ωB97M-V": 12.48, "PBE0-D3(BJ)": 12.46, "r²SCAN-D4": 12.24, "B2GP-PLYP-D3(BJ)": 12.78, "CCSD(T)": 12.69}, "agreement": "They agree on its sign, and span 0.54 eV (4% of ωB97M-V's).", "of_which_eV": {"zero-point": -0.36, "spin–orbit": 0.0}}]}], "notes": ["In ωB97M-V the lowest dissociative ionisation here is e⁻ + phenol → OPh⁺ + H + 2 e⁻, at 12.23 eV. It's the lowest in the other methods too.", "In ωB97M-V the lowest dissociative attachment here is e⁻ + phenol → OPh⁻ + H, at 1.47 eV. It's the lowest in the other methods too."]}, "structures": [{"species": "phenol", "spin": "singlet", "in_ωB97X-D3(BJ)": {"parts": [{"part": "OH", "count": 1, "distances_Å": {"C–O": 1.37, "O–H": 0.964}, "Hirshfeld_charge_e": -0.02}, {"part": "C", "count": 1, "Hirshfeld_charge_e": 0.06}, {"part": "CH", "count": 4, "distances_Å": {"C–C": 1.399, "C–H": 1.092}, "Hirshfeld_charge_e": -0.01}, {"part": "CH", "count": 1, "distances_Å": {"C–C": [1.396, 1.398], "C–H": 1.095}, "Hirshfeld_charge_e": -0.03}], "zero_point_energy_eV": 2.881, "atoms_Å": "O 0.000 0.000 0.000; C -1.279 0.479 0.104; C -2.244 -0.373 0.650; C -3.559 0.070 0.776; C -3.925 1.354 0.362; C -2.955 2.196 -0.182; C -1.633 1.766 -0.312; H 0.564 0.679 -0.388; H -1.946 -1.374 0.969; H -4.311 -0.600 1.205; H -4.958 1.695 0.463; H -3.225 3.204 -0.511; H -0.874 2.430 -0.739"}}, {"species": "phenol⁺", "spin": "doublet", "⟨S²⟩_in_ωB97M-V": 0.77, "starts_relaxed": {"by the learned potential": 32, "by DFT": 2}, "in_ωB97X-D3(BJ)": {"parts": [{"part": "OH", "count": 1, "distances_Å": {"C–O": 1.306, "O–H": 0.975}, "Hirshfeld_charge_e": 0.19, "Hirshfeld_spin": 0.19}, {"part": "C", "count": 1, "Hirshfeld_charge_e": 0.18, "Hirshfeld_spin": 0.2}, {"part": "CH", "count": 1, "distances_Å": {"C–C": 1.44, "C–H": 1.093}, "Hirshfeld_charge_e": 0.13, "Hirshfeld_spin": 0.16}, {"part": "CH", "count": 1, "distances_Å": {"C–C": 1.371, "C–H": 1.093}, "Hirshfeld_charge_e": 0.11, "Hirshfeld_spin": -0.02}, {"part": "CH", "count": 1, "distances_Å": {"C–C": 1.419, "C–H": 1.094}, "Hirshfeld_charge_e": 0.18, "Hirshfeld_spin": 0.34}, {"part": "CH", "count": 1, "distances_Å": {"C–C": 1.426, "C–H": 1.093}, "Hirshfeld_charge_e": 0.12, "Hirshfeld_spin": 0.01}, {"part": "CH", "count": 1, "distances_Å": {"C–C": [1.369, 1.436], "C–H": 1.094}, "Hirshfeld_charge_e": 0.09, "Hirshfeld_spin": 0.12}], "zero_point_energy_eV": 2.874, "atoms_Å": "O 0.000 0.000 0.000; C -1.296 -0.163 -0.029; C -2.044 0.852 -0.725; C -3.409 0.740 -0.794; C -4.057 -0.364 -0.183; C -3.315 -1.368 0.508; C -1.951 -1.281 0.590; H 0.470 -0.707 0.479; H -1.493 1.680 -1.178; H -4.000 1.495 -1.316; H -5.146 -0.449 -0.239; H -3.843 -2.207 0.969; H -1.359 -2.038 1.112"}}], "notes_on_the_results": {"doubts": ["In the reference determinant of B2GP-PLYP-D3(BJ), OPh is a mixture of spins (⟨S²⟩ is 0.97, against 0.75 for a pure doublet), which makes B2GP-PLYP-D3(BJ) less sure."]}, "run_times": ["ωB97X-D3(BJ) relaxations of a neutral species, with its vibrations, and its single points in four functionals and with spin–orbit coupling, and its ions at that structure, its Hartree–Fock orbitals and its dipole in small fields, in PySCF, 3 runs (12 to 13 atoms): 283 to 892 s each on 8 vCPUs (AMD EPYC).", "CCSD(T) in a quadruple-zeta basis, in PySCF, 15 runs (12 to 13 atoms): 162 to 1,234 s each on 16 vCPUs (AMD EPYC, Intel Xeon).", "search over the ions' shapes, conformers and spins, with the learned potential OrbMol-v2, 4 runs (11 to 13 atoms): 35 to 77 s each on 4 vCPUs (AMD EPYC).", "ωB97X-D3(BJ) relaxations of a cation, with its vibrations, and its single points in four functionals and with spin–orbit coupling, in PySCF, 3 runs (12 to 13 atoms): 210 to 761 s each on 8 vCPUs (AMD EPYC).", "ωB97X-D3(BJ) relaxations of an anion, in PySCF (13 atoms): 71 s on 8 vCPUs (AMD EPYC).", "ωB97X-D3(BJ) relaxations of an anion, with its vibrations, and its single points in four functionals and with spin–orbit coupling, in PySCF, 2 runs (12 atoms): 544 to 886 s each on 8 vCPUs (AMD EPYC).", "ωB97X-D3(BJ) relaxations of a neutral species, with its vibrations, and its single points in four functionals and with spin–orbit coupling, and its ions at that structure, its Hartree–Fock orbitals and its dipole in small fields, in PySCF, 3 runs (1 to 11 atoms): 6 to 1,164 s each on 4 vCPUs (AMD EPYC).", "CCSD(T) in a quadruple-zeta basis, in PySCF, 6 runs (1 to 2 atoms): 4 to 8 s each on 4 vCPUs (AMD EPYC).", "ωB97X-D3(BJ) relaxations of a cation, with its vibrations, and its single points in four functionals and with spin–orbit coupling, in PySCF, 3 runs (1 to 11 atoms): 4 to 620 s each on 4 vCPUs (AMD EPYC).", "ωB97X-D3(BJ) relaxations of an anion, with its vibrations, and its single points in four functionals and with spin–orbit coupling, in PySCF, 3 runs (1 to 11 atoms): 4 to 691 s each on 4 vCPUs (AMD EPYC, Intel Xeon).", "CCSD(T) in a quadruple-zeta basis, in PySCF, 6 runs (11 atoms): 66 to 572 s each on 8 vCPUs (AMD EPYC).", "search over shapes, conformers and spins, with the learned potential OrbMol-v2 (12 atoms): 21 s on 4 vCPUs (AMD EPYC)."]}